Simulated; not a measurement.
{"formula": "Ba2Cu2CmNbO8", "space_group": "P4/mmm", "property": "band gap", "method": {"name": "HSE06, without phonons or spin–orbit coupling", "program": "dft", "known_error": "We have no test on such magnets, and in our tests on four magnetic dioxides of actinides HSE06 missed the measured gap by 0.3 eV on average."}, "notes": ["Whether the gap is direct is judged in the zone of the magnetic cell, which is twice as large as the crystal's primitive cell and folds its bands.", "HSE06 with spin–orbit coupling isn't set up here for magnets.", "The remaining notes are on the crystal's structure and ground state.", "Nearly all the compounds of Cm from which the hull is built are copies of like elements' compounds, so a missing competing phase is likelier than usual.", "The ground state's band edges weren't searched for again with spin–orbit coupling, so its gap with that may be too wide. The ground state's two gaps alone don't show whether spin–orbit coupling has inverted the bands.", "r²SCAN can choose the wrong magnetic order, or give one to a crystal that really has none."], "structure": {"cell": {"a": 3.955, "c": 11.98}, "sites": [["Ba", "2g", 0, 0, 0.3044], ["Cu", "2h", 0.5, 0.5, 0.1383], ["Cm", "1a", 0, 0, 0], ["Nb", "1d", 0.5, 0.5, 0.5], ["O", "2e", 0, 0.5, 0.5], ["O", "2h", 0.5, 0.5, 0.3361], ["O", "4i", 0, 0.5, 0.1251]], "relaxed_in": "r²SCAN", "starting_structure": "a guess, made by putting other elements into another crystal's structure, with its cell estimated from like compounds, by learned potentials and a fit to DFT's volumes"}, "values": {"band_gap_eV": 1.98, "gap_type": "direct", "least_direct_gap_eV": 1.98, "band_gap_with_spin_orbit_eV": null}, "ground_state": {"method": "r²SCAN", "program": "dft", "energy_above_hull_meV_per_atom": 0, "band_gap_eV": 0.3, "band_gap_with_spin_orbit_eV": 0.07, "magnetic_order": "antiferromagnetic"}, "run_times": {"this_property": ["HSE06 single point with band energies (28 atoms, 18 k-points, bands at 5 k-points, spin-polarised): 12 min on 16 vCPUs (Intel Xeon)."]}}